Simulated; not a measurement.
{"formula": "ScNbPt2Sn2", "space_group": "Pmn2_1", "property": "refractive index and optical absorption", "method": {"name": "r²SCAN by independent particles, moved to HSE06's gap, without excitons, local fields, phonons or spin–orbit coupling", "program": "dft", "known_error": "In our tests on 54 crystals with direct gaps over 1.2 eV, it missed the refractive index measured below the gap by 3% on average, while Abbe numbers were about a quarter too high, and absorption near the edge was often only half the measured."}, "notes": ["If p, d or f levels of Pt form a band edge, spin–orbit coupling mixes them, which can brighten a weak or forbidden transition, though not one that parity forbids.", "The onsets share the error of HSE06's gap. In our tests on nine compounds of Pd, Pt or Ir without moments, none an oxide, fluoride or chloride, HSE06 missed the measured gap by 0.3 eV on average, either way.", "The remaining notes are on the crystal's structure and ground state.", "In an intermetallic compound, boride, carbide or silicide of a transition metal, the gap in r²SCAN can be too wide as well as too narrow."], "caution": "Some of these results are doubtful; see the notes after them.", "values": {"refractive_index_at_long_wavelengths": 4.13, "electronic_permittivity": 17.0, "refractive_index_at_589_nm": 5.38, "refractive_index_at_589_nm_by_polarisation": {"along a": 5.29, "along b": 5.3, "along c": 5.54}, "birefringence_at_long_wavelengths": 0.019, "birefringence_at_589_nm": 0.25, "abbe_number": null, "onset_of_direct_absorption_at_1_per_μm_eV": 1.59, "onset_above_band_gap_eV": 0.68, "onset_of_direct_absorption_at_10_per_μm_eV": 1.81, "direct_absorption_at_589_nm_per_μm": 37, "efficiency_of_an_ideal_solar_cell_0.5_μm_thick_by_direct_absorption_percent": 15.8}, "structure": {"cell": {"a": 4.45, "b": 8.914, "c": 6.298}, "sites": [["Sc", "2a", 0, 0.1229, 0], ["Nb", "2a", 0, 0.6254, 0.009], ["Pt", "2a", 0, 0.3842, 0.2664], ["Pt", "2a", 0, 0.865, 0.2437], ["Sn", "2a", 0, 0.1219, 0.4953], ["Sn", "2a", 0, 0.6292, 0.5146]], "relaxed_in": "r²SCAN", "starting_structure": "a calculated one from the Open Quantum Materials Database"}, "ground_state": {"method": "r²SCAN", "program": "dft", "energy_above_hull_meV_per_atom": 14, "magnetic_order": "none"}, "notes_on_the_results": {"notes": ["Every transition is moved up by 0.20 eV, which makes the least direct gap 1.18 eV, as in HSE06. The band gap in HSE06 is 0.90 eV, and without phonons nothing is absorbed between the two.", "The transition across r²SCAN's least direct gap, at Γ, is forbidden or nearly so: its Kane energy 2|p|²/m is under 0.01 eV. The first transition at that point whose mean Kane energy is 1 eV or more lies 1.33 eV higher.", "Direct absorption that is under 1 per μm, but can still matter in a thick piece, begins at the least direct gap of 1.18 eV.", "The polarisations' onsets lie close together: their spread, from where one reaches 1 per μm to where all do, is 0.08 eV.", "Up to 8 eV, the mean ε₂, smoothed by 0.1 eV, has a peak of 27 at 2.6 eV.", "Light of 589 nm lies above the direct gap, so the index there is the real part of a complex one, which we haven't tested and which can change fast with the wavelength. The mean index doesn't rise from 656 nm to 486, where it is 5.69 and 4.88, so it has no Abbe number.", "Sunlight (AM1.5G) offers 52.1 mA/cm² above the band gap of 0.90 eV, of which a film 500 nm thick on a mirror, with no reflection at its front, absorbs 28.5 by direct transitions. With only the radiative loss of a perfect absorber with that gap, a film's efficiency would be 15.8%.", "Spin–orbit coupling, which is left out, narrows the least direct gap by 0.06 eV, and may move the onsets by as much.", "The remaining notes are on the crystal's structure and ground state.", "The crystal lies 14 meV per atom above another structure of this formula, one from our own calculations in space group I-42d."]}, "run_times": {"this_property": ["HSE06 single point with band energies (12 atoms, 90 k-points, bands at 4 k-points): 44 s on 16 vCPUs (AMD EPYC).", "r²SCAN single point with independent-particle optics (12 atoms, 120 k-points, 30-point k-mesh for the optics, 176 bands, k·p interpolation between the k-points): 1.9 min on 4 vCPUs (AMD EPYC).", "r²SCAN single point with independent-particle optics (12 atoms, 120 k-points, 1 k-point for the optics, 58 empty bands): 59 s on 4 vCPUs (AMD EPYC).", "Together these used 23 vCPU-minutes."]}}